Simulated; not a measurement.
{"formula": "C2H8Cl5Hg2N", "space_group": "P2_1/c", "property": "effective masses", "method": {"name": "r²SCAN+rVV10 without spin–orbit coupling or phonons, as the bare bands' conductivity masses, averaged over each edge's carriers at 300 K", "program": "The DFT code and BoltzTraP2 26.3.1", "known_error": "In our tests against HSE06 with spin–orbit coupling, r²SCAN's mean masses were 8% off for the electrons of 12 semiconductors and 13% off for the holes of nine, which were mostly too light."}, "notes": ["A carrier's mass is the harmonic mean over directions.", "The distance to the next band is the least at one k-point, among the states within 0.1 eV of the edge.", "Spin–orbit coupling on its heavy atoms can change the masses markedly.", "Coordinates of k are in the reciprocal axes of the conventional cell.", "The remaining notes are on the crystal's structure and ground state.", "The gap in r²SCAN+rVV10 is typically 20 to 30% too narrow, by our tests."], "structure": {"cell": {"a": 10.381, "b": 6.867, "c": 16.427, "beta": 112.01}, "sites": [["N", "4e", 0.0984, 0.1863, 0.1535], ["H", "4e", -0.0074, 0.5508, 0.6803], ["H", "4e", 0.0377, 0.1819, 0.5293], ["H", "4e", 0.0795, 0.6007, 0.6073], ["H", "4e", 0.0438, 0.2144, 0.6747], ["H", "4e", 0.079, 0.537, 0.4295], ["H", "4e", 0.1925, 0.1746, 0.0606], ["H", "4e", 0.1964, 0.0921, 0.6091], ["H", "4e", 0.1898, 0.1556, 0.2055], ["Hg", "4e", 0.3347, 0.6158, 0.9068], ["Hg", "4e", 0.496, 0.1026, 0.8545], ["C", "4e", 0.0166, 0.0041, 0.1257], ["C", "4e", 0.1339, 0.2213, 0.5828], ["Cl", "4e", 0.1115, 0.4641, 0.8551], ["Cl", "4e", 0.2782, 0.7261, 0.5571], ["Cl", "4e", 0.2686, 0.5414, 0.2966], ["Cl", "4e", 0.4049, 0.0478, 0.269], ["Cl", "4e", 0.4351, 0.2452, 0.5199]], "relaxed_in": "r²SCAN+rVV10", "starting_structure": "a calculated one from the Materials Project"}, "values": {"electron_mass_mₑ": 0.77, "electron_masses_by_direction_mₑ": {"at 16° from the normal to the bc plane": 0.6, "at 16° from c": 0.82, "along b": 1.0}, "electron_density_of_states_mass_mₑ": 0.76, "effective_density_of_conduction_states_at_300_K_per_cm3": 1.7e+19, "conduction_bottom_at": "Γ", "distance_to_the_next_conduction_band_eV": 0.29, "hole_mass_mₑ": 3.0, "hole_masses_by_direction_mₑ": {"at 5° from c": 1.7, "along b": 3.7, "at 5° from the normal to the bc plane": 5.9}, "hole_density_of_states_mass_mₑ": 3.8, "effective_density_of_valence_states_at_300_K_per_cm3": 1.8e+20, "valence_top_at": "near k = (0, 0.2, 0)", "distance_to_the_next_valence_band_eV": 0.0}, "ground_state": {"method": "r²SCAN+rVV10", "program": "dft", "energy_above_hull_meV_per_atom": 42, "magnetic_order": "none"}, "run_times": {"this_property": ["r²SCAN+rVV10 single point with band energies, 7 runs (72 atoms, 12 k-points): from 13 s (bands at 1 k-point) to 2.4 min (bands at 320 k-points) on 16 vCPUs (AMD EPYC), summing to 9.9 min.", "BoltzTraP2, band interpolation and Boltzmann transport (72 atoms, 10 bands, 524 irreducible k-points): 12 s on 4 vCPUs (AMD EPYC).", "Together these used 2.7 vCPU-hours."]}}